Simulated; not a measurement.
{"formula": "MgS", "space_group": "F-43m", "property": "point defect", "of": {"defect": "O on S's site"}, "method": {"name": "r²SCAN supercell at one k-point, searched from several starting structures in PBEsol, corrected for its size, and set against HSE06's band edges", "program": "VASP 6.6.1, with our DFT code for the band edges and the permittivity, and pydefect 0.10.1 for the correction", "known_error": "This sort of defect wasn't checked systematically, but donors' levels deeper than 0.1 eV were 0.4 eV from measured ones on average, and anion vacancies' 0.6 eV, and localised holes were up to 0.8 eV too deep; formation energies were 0.5 eV off for Schottky and Frenkel pairs, nearly all in halides, and a like calculation of neutral oxygen vacancies was 0.8 eV off."}, "notes": ["Aligned by the mean electrostatic potential, HSE06's valence-band top lies 0.44 eV below r²SCAN's, and its conduction-band bottom 0.04 eV below r²SCAN's, whose gap is 4.13 eV with the supercell's settings. Unless it is said below, a deep level stays put while those edges move, so its depth changes by that edge's shift.", "O₂ is taken as no richer than at 1000 K and 1 bar, and all else is at 0 K.", "An electron that might trap itself beside it wasn't sought. Only the nearest neighbours are listed, so longer bonds may be left out. HSE06 often makes so wide a gap too narrow, by a few tenths of an eV or, in the widest, by over 2 eV, so levels may lie further from one edge or both than is given, and one just inside the true gap may be missed. The edges' error also passes into the formation energies of charged states, and of those with a shallow or localised carrier.", "The remaining notes are on the crystal's structure and ground state.", "The gap in r²SCAN is typically 20 to 30% too narrow, by our tests."], "caution": "Some of these results are doubtful; see the notes after them.", "values": {"host_band_gap_eV": 4.53, "stable_charges": [1, 0], "transition_levels": [{"charges": "+1/0", "above_valence_band_eV": 0.41, "below_conduction_band_eV": 4.12, "kind": "hole localised at the defect"}], "formation_energy_with_fermi_level_at_valence_band_top_eV": {"+1": 0.8, "0": 1.21, "-1": 6.09}, "formation_energy_with_fermi_level_in_mid_gap_eV": 1.21, "growth_for_these_energies": {"favours_the_defect": "most", "chemical_potentials_from_elements_at_0_K_eV": {"O": -2.7, "S": -0.05}, "in_equilibrium_with": ["solid MgO from the Materials Project"]}, "unpaired_electrons": {"+1": 1, "0": 0}, "capture_of_a_carrier": {"charge_before": 1, "captures": "electron", "zero_phonon_line_eV": 4.11, "relaxation_energy_eV": 0.68, "mean_phonon_energy_meV": 36, "huang_rhys_factor": 18.9, "classical_barrier_to_nonradiative_capture_eV": 4.37, "emission_peak_if_radiative_eV": 3.44, "emission_width_at_300_K_eV": 0.47}}, "structure": {"cell": {"a": 5.663}, "sites": [["Mg", "4a", 0, 0, 0], ["S", "4c", 0.25, 0.25, 0.25]], "relaxed_in": "r²SCAN", "starting_structure": "a calculated one from the Open Quantum Materials Database"}, "ground_state": {"method": "r²SCAN", "program": "our DFT code", "energy_above_hull_meV_per_atom": 31, "magnetic_order": "none"}, "notes_on_the_results": {"notes": ["Charges from +2 to −2 were calculated, in a supercell of 54 atoms whose images lie 12.0 Å apart. There, at one mean-value k-point, away from Γ, VASP relaxed 16 defect structures with PBEsol, and then, with r²SCAN, the best at each charge that the defect held. A relaxation stops, often at its first step in the second functional, once it is predicted to gain under 4 meV more in the first or 8 meV in the second, and that gain is counted. One that runs out of steps may have up to 50 meV left. The size correction (after Kumagai and Oba) uses a static permittivity of 6.2.", "At the level (+1/0) the hole is localised on a single S (one with 4 Mg neighbours). Its energy is taken from the orbital that it empties, in the distorted cell with that orbital filled, since r²SCAN would spread it out, and moves with the valence-band top from r²SCAN to HSE06. No negative state was found to be stable in the gap (though the crossing (0/−1) lies only 0.35 eV inside the conduction band).", "At a charge of 0, it has 4 Mg at 2.11 Å, where S had 4 Mg at 2.45 Å. At a charge of +1 the defect has the localised hole. 60% of its orbital is on one S, with 25% in all on two more S nearby. The first S's 4 bonds to Mg, of 2.45 to 2.51 Å, lengthen by between 0.07 and 0.26 Å.", "At a charge of +1 the defect can capture an electron from the conduction-band bottom, which frees 4.11 eV. The atoms then move, by 2.1 amu^½ Å in mass-weighted distance, and give 0.68 eV to phonons, so the emission peaks at 3.44 eV. Of that relaxation, 0.18 eV is the correction for the cell's size, mostly for the ions' polarisation beyond it. The motion and its forces are only those within the cell. By the forces that set off that motion, the phonons' mean energy is 36 meV, and so the Huang–Rhys factor is 19. That makes the band 0.37 eV wide at half its height in the cold, and 0.47 eV at 300 K. The two states' parabolas cross 4.4 eV up, which is the classical barrier to capture without light. Any error in HSE06's gap passes into these energies. Stiff modes rule the phonons' mean energy, so the Huang–Rhys factor is a lower bound. In our tests in GaN, this method's emission peaks were 0.15 to 0.9 eV too low.", "By this method a hole also traps itself in the perfect crystal, by 0.23 eV, so no more than the rest of its depth binds it to the defect.", "With the Fermi level at the valence-band top, the formation energy is 2.00 eV at a charge of +2 and 11.49 eV at −2. By these runs those charges are never stable, and in a larger cell the defect may not keep them.", "The remaining notes are on the crystal's structure and ground state.", "The crystal lies 31 meV per atom above another structure of this formula, a measured one (COD 9008672) in space group Fm-3m."]}, "run_times": {"this_property": ["Our DFT code, r²SCAN single point (2 atoms, 6×6×6 k-mesh): 3 s on 4 vCPUs (Intel Xeon Platinum 8488C).", "Our DFT code, HSE06 single point with band energies (2 atoms, 5×5×5 k-mesh, bands at 2 k-points): 6 s on 16 vCPUs (AMD EPYC).", "Our DFT code, r²SCAN single point with band energies (2 atoms, 7×7×7 k-mesh, bands at 4 k-points): 3 s on 4 vCPUs (AMD EPYC 9R45).", "Our DFT code, r²SCAN DFPT Γ-point phonons, permittivity and Born charges with their ground state (2 atoms, 6×6×6 k-mesh, further k-points of its own for the field's response): 6 s on 4 vCPUs (Intel Xeon 6975P-C).", "pydefect, finite-size charge corrections, 19 runs: 1 to 3 s each on 4 vCPUs (AMD EPYC), summing to 40 s.", "Its runs, timed or not, include those on the perfect crystal, and any on an element, but not those behind its hull of competing phases."]}}